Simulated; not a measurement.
{"material": "amorphous Al₃₄B₃₃Si₃₃ oxide", "family": "silicate glasses and oxynitrides", "design": {"base": "Si", "second": "Al", "second_percent": 34, "third": "B", "third_percent": 33, "fourth": null, "fourth_percent": 0, "nitrogen": 0}, "nominal_atomic_percent": {"Al": 12.76, "B": 12.38, "O": 62.48, "Si": 12.38}, "method": "One cell of this glass, which learned potentials quenched from the melt and DFT then relaxed. One cell's values scatter about the glass's. Springs kept the hot anions from pairing. So fast a quench leaves more disorder than a real glass has, and the composition may really crystallise or unmix. VASP then calculated the cells in r²SCAN+rVV10 at one k-point, without spin. A cell counts as relaxed if no force is over 0.15 eV/Å. A learned potential proposes how the ions follow a strain or a field, and directions in which it slides are pinned. That can leave one cell's modulus a fifth too high. The moduli are Voigt's averages, an upper bound. Neighbours are counted within 1.32 times the cation's usual distance to its three nearest anions, and their means are over the cations. The mean bond length averages each kind of bond's median. The formation energy is from the elements' crystals and molecules, whose runs had their own cutoff and k-meshes, with no correction. The electrons' responses are plain r²SCAN's. The spectrum is of independent electrons on a finer mesh, with the empty bands raised by HSE06's shift. Tauc's line is fitted where α is 30,000 to 200,000 per cm, and no gap is given where it ends well below the cells' lowest transitions. The index is at 633 nm, from ε∞ in a finite field, with that spectrum's dispersion.", "check_against_measurements": {"summary": "Against measurements on dense films and bulk glasses of oxides and oxynitrides, this method's mean error, and its root-mean-square error in a change, were: density 1% low and 5% (45 cases); Young's modulus 18% low and 21% (29 cases); index 1% high and 3% (34 cases); dielectric constant κ 3% low and 37% (76 cases); Tauc gap 13% low and 23% (31 cases, and 1 with no value). Over amorphous materials of all sorts, they were 1% high and 2% for 50 bond lengths, and 1% high and 13% for 53 coordination numbers. No formation energy or thermal conductivity was compared.", "properties": {"density": {"bar": "met", "least_change_taken_as_resolved": "12%"}, "Young's modulus": {"bar": "missed, with an error in a change of 21% (23% among films), against a bar of 11% and 64% for predicting no change", "least_change_taken_as_resolved": "26%"}, "refractive index": {"bar": "missed, with an error in a change of 4.1% among films, against a bar of 3.5% and 19% for predicting no change", "least_change_taken_as_resolved": "7%"}, "dielectric constant κ": {"bar": "missed, with an error in a change of 37% (45% among films), against a bar of 15% and 90% for predicting no change", "least_change_taken_as_resolved": "57%"}, "Tauc gap": {"bar": "missed, with an error in a change of 23%, against a bar of 9% and 39% for predicting no change", "least_change_taken_as_resolved": "26%"}, "mean bond length": {"bar": "missed, with an error in a change of 2.7% among films, against a bar of 2% and 22% for predicting no change", "least_change_taken_as_resolved": "4%"}, "mean coordination number": {"bar": "missed, with an error in a change of 13% (15% among films), against a bar of 10% and 69% for predicting no change", "least_change_taken_as_resolved": "17%"}}}, "atoms_in_the_cell": {"Al": 12, "B": 12, "O": 60, "Si": 12}, "density_g_per_cm3": 2.321, "youngs_modulus_gpa": 50.697, "mean_coordination": 3.694, "mean_bond_length_angstrom": 1.602, "formation_energy_ev_per_atom": -2.865, "bulk_modulus_gpa": 27.017, "shear_modulus_gpa": 21.351, "failures": [], "structure_from_the_learned_potential": {"cubic_cell_side_angstrom": 10.79, "positions_angstrom": {"Al": [[10.557, 8.186, 7.459], [0.827, 2.472, 1.638], [3.924, 2.713, 1.03], [6.373, 10.266, 6.47], [7.509, 2.634, 5.298], [1.166, 4.134, 7.341], [2.878, 0.796, 3.073], [3.334, 6.214, 3.517], [3.094, 9.924, 6.63], [7.027, 3.201, 2.162], [4.881, 1.203, 5.043], [10.099, 6.151, 5.873]], "B": [[1.85, 7.668, 5.458], [9.586, 5.772, 3.086], [6.801, 8.716, 8.895], [8.528, 9.094, 2.648], [9.648, 2.18, 3.414], [8.079, 5.228, 1.011], [3.082, 8.896, 2.531], [5.491, 0.56, 2.099], [4.812, 10.406, 0.553], [1.934, 1.116, 8.511], [0.199, 2.209, 9.852], [5.785, 6.303, 8.888]], "O": [[5.969, 7.644, 8.758], [8.821, 2.289, 2.174], [6.715, 8.824, 5.502], [7.796, 8.674, 9.867], [10.777, 0.968, 6.006], [2.445, 0.901, 4.733], [2.48, 0.432, 9.514], [4.928, 3.594, 8.082], [1.758, 8.848, 10.407], [4.607, 10.635, 6.149], [0.211, 7.3, 8.825], [3.637, 3.552, 10.396], [9.043, 2.346, 4.571], [10.643, 9.866, 7.777], [2.461, 5.302, 2.354], [1.038, 2.158, 8.686], [8.597, 5.225, 2.292], [2.522, 10.019, 2.357], [6.718, 1.323, 2.046], [9.803, 2.86, 9.636], [9.056, 7.645, 6.448], [8.006, 8.237, 1.75], [10.543, 4.987, 7.01], [2.394, 6.598, 4.891], [4.691, 0.694, 3.293], [7.278, 4.169, 0.752], [8.78, 10.417, 2.274], [1.592, 3.098, 6.028], [0.607, 7.463, 6.065], [8.278, 0.953, 10.663], [5.634, 10.023, 1.575], [0.468, 4.075, 1.211], [4.782, 5.392, 3.941], [3.105, 9.07, 8.115], [10.75, 6.27, 2.557], [6.589, 1.115, 5.567], [7.183, 2.769, 9.085], [10.09, 8.233, 0.273], [2.245, 0.765, 7.185], [6.652, 9.829, 8.135], [6.76, 3.523, 3.905], [4.62, 1.007, 0.845], [8.684, 10.211, 6.064], [6.751, 5.417, 8.477], [2.358, 8.93, 5.444], [4.268, 9.619, 10.434], [0.502, 1.575, 0.185], [8.853, 8.673, 3.908], [8.919, 1.09, 8.007], [7.252, 3.643, 6.637], [4.567, 5.859, 9.339], [9.378, 5.719, 4.405], [0.148, 1.924, 3.158], [8.258, 6.247, 0.118], [2.546, 2.134, 2.002], [5.082, 3.373, 2.205], [2.463, 4.631, 8.311], [3.632, 7.794, 2.688], [1.261, 6.412, 0.286], [4.425, 2.864, 4.852]], "Si": [[3.861, 4.406, 9.044], [8.239, 0.892, 1.47], [8.525, 7.839, 0.253], [1.47, 1.55, 5.846], [0.63, 7.673, 10.314], [5.118, 3.864, 3.82], [2.881, 9.624, 9.579], [9.779, 0.173, 6.996], [6.539, 3.858, 8.041], [8.508, 1.928, 9.336], [8.299, 8.733, 5.433], [1.059, 5.5, 1.604]]}}, "structure_relaxed_by_dft": {"cubic_cell_side_angstrom": 10.779, "positions_angstrom": {"Al": [[10.555, 8.174, 7.468], [0.84, 2.47, 1.619], [3.928, 2.716, 1.022], [6.379, 10.26, 6.463], [7.514, 2.631, 5.294], [1.132, 4.085, 7.357], [2.873, 0.791, 3.062], [3.334, 6.19, 3.51], [3.086, 9.923, 6.6], [7.035, 3.2, 2.162], [4.89, 1.192, 5.027], [10.073, 6.127, 5.9]], "B": [[1.847, 7.643, 5.456], [9.574, 5.748, 3.094], [6.792, 8.723, 8.896], [8.535, 9.079, 2.66], [9.655, 2.185, 3.415], [8.076, 5.215, 1.002], [3.061, 8.867, 2.529], [5.495, 0.561, 2.094], [4.824, 10.405, 0.533], [1.938, 1.144, 8.487], [0.193, 2.231, 9.836], [5.765, 6.309, 8.872]], "O": [[5.962, 7.649, 8.751], [8.823, 2.285, 2.177], [6.702, 8.81, 5.499], [7.781, 8.679, 9.882], [10.761, 0.95, 5.986], [2.434, 0.885, 4.717], [2.471, 0.457, 9.494], [4.907, 3.595, 8.072], [1.754, 8.87, 10.4], [4.611, 10.623, 6.138], [0.214, 7.292, 8.838], [3.624, 3.561, 10.386], [9.049, 2.354, 4.573], [10.636, 9.856, 7.776], [2.462, 5.253, 2.363], [1.043, 2.202, 8.662], [8.579, 5.207, 2.298], [2.526, 10.002, 2.348], [6.723, 1.32, 2.051], [9.782, 2.873, 9.619], [9.051, 7.634, 6.463], [8.002, 8.219, 1.769], [10.495, 4.943, 7.029], [2.389, 6.575, 4.88], [4.684, 0.686, 3.283], [7.28, 4.15, 0.736], [8.783, 10.401, 2.273], [1.57, 3.1, 6.006], [0.611, 7.43, 6.086], [8.272, 0.959, 10.655], [5.636, 10.008, 1.562], [0.474, 4.067, 1.168], [4.79, 5.388, 3.943], [3.082, 9.079, 8.09], [10.742, 6.234, 2.557], [6.6, 1.107, 5.541], [7.159, 2.765, 9.074], [10.086, 8.238, 0.296], [2.241, 0.78, 7.163], [6.655, 9.84, 8.132], [6.759, 3.511, 3.903], [4.637, 1.021, 0.831], [8.657, 10.195, 6.077], [6.736, 5.416, 8.475], [2.344, 8.914, 5.431], [4.27, 9.636, 10.395], [0.495, 1.574, 0.17], [8.862, 8.671, 3.924], [8.915, 1.099, 7.999], [7.228, 3.636, 6.627], [4.542, 5.866, 9.321], [9.374, 5.714, 4.417], [0.169, 1.933, 3.15], [8.27, 6.243, 0.119], [2.553, 2.123, 1.985], [5.085, 3.366, 2.204], [2.437, 4.624, 8.293], [3.607, 7.761, 2.67], [1.288, 6.439, 0.317], [4.421, 2.848, 4.845]], "Si": [[3.836, 4.413, 9.03], [8.243, 0.888, 1.474], [8.518, 7.838, 0.266], [1.461, 1.55, 5.821], [0.638, 7.684, 10.322], [5.117, 3.857, 3.82], [2.874, 9.634, 9.556], [9.766, 0.17, 6.993], [6.519, 3.86, 8.033], [8.489, 1.933, 9.328], [8.288, 8.712, 5.441], [1.068, 5.484, 1.6]]}}, "run_times": ["melt and quench on the learned potential PET-MAD-S 1.6 (with VASP's single points, to correct its pressure), 6 runs (96 to 104 atoms): 5,415 to 9,594 s each on 4 vCPUs (AMD EPYC, Intel Xeon).", "r²SCAN+rVV10 relaxation in VASP, 6 runs (96 to 104 atoms): 299 to 789 s each on 16 vCPUs (AMD EPYC, Intel Xeon).", "r²SCAN response to a field in VASP, 4 runs (99 to 104 atoms): 935 to 1,406 s each on 16 vCPUs (AMD EPYC, Intel Xeon).", "r²SCAN response to a field in VASP (again, by damped steps, as the Born charges had missed their sum rule), 4 runs (99 to 104 atoms): 1,460 to 1,967 s each on 16 vCPUs (AMD EPYC, Intel Xeon).", "r²SCAN+rVV10 force constants in VASP, 4 runs (99 to 104 atoms): 338 to 719 s each on 16 vCPUs (AMD EPYC, Intel Xeon).", "r²SCAN+rVV10 elastic constants in VASP, 6 runs (96 to 104 atoms): 774 to 1,507 s each on 16 vCPUs (AMD EPYC, Intel Xeon).", "HSE06 levels in VASP, 4 runs (99 to 104 atoms): 114 to 183 s each on 16 vCPUs (AMD EPYC).", "r²SCAN optical spectrum in VASP, 4 runs (99 to 104 atoms): 418 to 1,124 s each on 16 vCPUs (AMD EPYC)."]}